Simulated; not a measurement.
{"title": "an adsorbed Mo atom taking Br from the terrace, and leaving as MoBr, on Mo(110) with 1 Br on the cell's terrace", "sort": "a metal adatom's uptake of a ligand, and its desorption", "process": "chemical etching, by neutral molecules or atoms in a vacuum, with no ions, light or solvent", "equation": "*Mo + *Br → MoBr(g)", "notation": "A star marks an atom or group that is bound to the metal, and (g) one molecule in the gas. The adatom is written with every ligand that touches it, whether or not that also touches the terrace.", "surface": "Mo(110), with one Mo adatom as *Mo, and 1 further Br on the terrace in each cell (0.9 per nm²). A learned potential relaxed 240 arrangements, and DFT 3 of the lowest that have just those ligands on the adatom, a further Br near it and a whole terrace. The lowest that kept those ligands and the terrace in DFT is used, and another form may be lower.", "series": [{"series": "A metal's adatom takes a ligand from the terrace and desorbs (the element that it takes: Br; the atoms of that element that it already has: 0; its other ligands, which are O atoms: 0; the atoms of that element on the cell's terrace: 1)", "what_changes": "the metal and its face", "here": "Mo on Mo(110)"}, {"series": "A metal's adatom takes a ligand from the terrace and desorbs (the metal and its face: Mo on Mo(110); the atoms of that element that it already has: 0; its other ligands, which are O atoms: 0; the atoms of that element on the cell's terrace: 1)", "what_changes": "the element that it takes", "here": "Br"}, {"series": "A metal's adatom takes a ligand from the terrace and desorbs (the metal and its face: Mo on Mo(110); the element that it takes: Br; its other ligands, which are O atoms: 0; the atoms of that element on the cell's terrace: 1)", "what_changes": "the atoms of that element that it already has", "here": 0}], "method": {"slab": "The slab was cut from the bulk crystal, with 4 atomic layers. The lowest 2 are held at the bulk's places. For this record DFT relaxed all but the 32 held atoms of the slab's 66 (Mo₆₅Br), in a periodic cell of 10.89 by 10.89 Å at 109° (1.12 nm²) that is 22.5 Å high.", "dft": "Plane-wave PAW DFT, with a cutoff of 510 eV (around which the plane waves fade out), a 3×3 mesh of k-points centred on Γ, Gaussian smearing of 0.2 eV and a dipole correction. Each gas is one molecule in a box, at the same cutoff. Structures were converged on r²SCAN+rVV10's own forces, to 0.03 eV/Å unless a doubt says otherwise, by our optimiser, in which a learned potential only chooses the next point. Each energy is then a single point with a search for lower electronic states, magnetic ones included. The values in rev-vdW-DF2 and RPBE are such single points on r²SCAN+rVV10's structures, and not those methods' own minima or saddles. RPBE has no dispersion term, so can put a state that dispersion binds, as it does a large adsorbed molecule, far too high.", "search": "Paths were searched with the potential PET-MAD (PET-MAD-S 1.6, learned from r²SCAN without spin), with D3(BJ) added. From 2 choices of reacting atoms it relaxed 110 poses with the bonds half made, tried to climb from 5 of them to saddles, and drove the bonds from 10 other starts, and found 14 paths, repeats included. The choices were of these sorts: with Br pulled along the terrace; with Br pulled off the terrace. 7 of the lowest paths were then tried in DFT. The record gives the lowest, preferring those without side reactions. Each saddle has a negative curvature in DFT, and was followed down on both sides. A lower path, or another reaction altogether, may exist. Beside those counts, a second search from 24 new starts, with another learned potential, offered DFT two further paths. The path leaves out a move of over 1 Å on the terrace. So a learned potential tried 133 hops, turns and uptakes, in search of a whole route, with any minima that the terrace's symmetry or an exchange of like atoms relates taken as one. DFT sized 2 routes, by a few steps of relaxation at new minima, and across the proposed modes of new saddles.", "zero_point_terms": "They are harmonic, from the vibrations of 9 atoms at and around the reacting bonds, with all the others held.", "warnings": "The optimiser's points go through the program's interface for dynamics, which can warn of a trajectory's energy whenever the search jumps to an unrelated structure. A real change of electronic state at a given structure shows against its single point, and is then listed as a doubt."}, "known_errors": ["This sort of step hasn't been checked against measurements. In a related check of 14 measured bonds of H, O, Cl and I atoms to metals, r²SCAN+rVV10 overbound by a mean 12% (28% in the four with a halogen), where RPBE erred by 5%.", "In 25 such steps whose site and path were searched again, from other seeds and harder, the barrier moved by a mean 0.09 eV (16%). It fell by 0.1 to 0.2 eV in four, and rose by 0.1 to 0.5 eV in six. ", "Energies are electronic ones, extrapolated to no smearing, with no zero-point, thermal or entropy terms and no spin–orbit coupling. They hold for this slab and coverage, and the slab's size wasn't varied for this case.", "The adatom stands for one that a step edge, an ion or earlier etching has supplied, and the cost of making it isn't included. Real metals often etch through a thicker reacted layer, or as dimers and trimers, which weren't calculated."], "doubts": ["The leaving molecule has an open shell, for which semilocal DFT without spin–orbit coupling is less sure. That bears only on the energies to the gas.", "Some of these results are doubtful; see the notes after them."], "reacting_bonds": {"mechanism_searched": "The adatom binds one more Br, which may also stay bound to the terrace. The path ends at the adsorbed MoBr, if that has a minimum, and the desorption is then given only as an energy.", "bonds_to_form": ["Mo65–Br66"], "bonds_free_to_break_or_stay": ["Mo51–Br66", "Mo55–Br66", "Mo56–Br66"]}, "outcome": "One saddle was found on the path. The step's largest rise is from the surface before the step to the products apart. The barrier counts from before a move of 3.4 Å to the path's start, whose own saddle wasn't located. At the path's end the new ligand is on 3 terrace atoms.", "values": [{"quantity": "barrier"}, {"quantity": "reverse barrier"}, {"quantity": "largest rise", "definition": "Each method's own largest rise from one state to a later one, between the reactants and the products, among the states that it calculated. In r²SCAN+rVV10 it's from the surface before the step to the products apart.", "eV": {"r²SCAN+rVV10": 5.66, "rev-vdW-DF2": 6.22, "RPBE": 4.84}, "agreement": "The slab's 2 methods with dispersion span 0.56 eV, or 10% of r²SCAN+rVV10's value.", "zero_point_term_to_add_eV": {"r²SCAN+rVV10": -0.04}}, {"quantity": "reaction energy", "definition": "The energy of the products apart less that of the surface before the step. It's negative where the step releases energy. The surface after was relaxed from this path's end, and may not be in its lowest form.", "eV": {"r²SCAN+rVV10": 5.66, "rev-vdW-DF2": 6.22, "RPBE": 4.84}, "agreement": "The slab's 2 methods with dispersion agree on the sign, and span 0.56 eV, or 10% of r²SCAN+rVV10's value. RPBE, without dispersion, has the same sign as r²SCAN+rVV10.", "zero_point_term_to_add_eV": {"r²SCAN+rVV10": -0.04}}, {"quantity": "reaction energy before anything leaves", "definition": "The energy of the path's end less that of the surface before the step. The path's end may not be the adsorbed product's lowest form.", "eV": {"r²SCAN+rVV10": 0.44, "rev-vdW-DF2": 0.45, "RPBE": 0.46}, "agreement": "The slab's 2 methods with dispersion agree on the sign, and span 0.01 eV, or 2% of r²SCAN+rVV10's value. RPBE, without dispersion, has the same sign as r²SCAN+rVV10.", "zero_point_term_to_add_eV": {"r²SCAN+rVV10": 0.0}}, {"quantity": "desorption energy of what leaves", "definition": "The energy of the products apart less that of the path's end. It includes the surface's relaxation afterwards, and no barrier to it was searched for. The path's end may not be the adsorbed product's lowest form.", "eV": {"r²SCAN+rVV10": 5.23, "rev-vdW-DF2": 5.77, "RPBE": 4.38}, "agreement": "The slab's 2 methods with dispersion agree on the sign, and span 0.54 eV, or 10% of r²SCAN+rVV10's value. RPBE, without dispersion, has the same sign as r²SCAN+rVV10.", "zero_point_term_to_add_eV": {"r²SCAN+rVV10": -0.04}}, {"quantity": "reaction energy to the lowest adsorbed product found", "definition": "The energy of the lowest adsorbed product found, less that of the surface before the step. It came from a later check, which compared the minima that DFT had already met with any new ones that a learned potential proposed and DFT relaxed. No path to it is given. In it the adatom is on 4 terrace atoms, and has Br at 2.66 Å (on 1 terrace atom).", "eV": {"r²SCAN+rVV10": 0.35, "rev-vdW-DF2": 0.33, "RPBE": 0.23}, "agreement": "The slab's 2 methods with dispersion agree on the sign, and span 0.02 eV, or 6% of r²SCAN+rVV10's value. RPBE, without dispersion, has the same sign as r²SCAN+rVV10."}, {"quantity": "desorption energy from the lowest adsorbed product found", "definition": "The energy of the products apart less that of this adsorbed product. No barrier to it was searched for.", "eV": {"r²SCAN+rVV10": 5.32, "rev-vdW-DF2": 5.89, "RPBE": 4.6}, "agreement": "The slab's 2 methods with dispersion agree on the sign, and span 0.57 eV, or 11% of r²SCAN+rVV10's value. RPBE, without dispersion, has the same sign as r²SCAN+rVV10."}], "states": {"about": "All of these are r²SCAN+rVV10's, unless a key names another method. An atom's number is its place in the cell, and a bonded neighbour is any atom within about 1.3 times the sum of the covalent radii, which at a saddle can be a mere contact. Energies count from the surface before the step, with any arriving gas far away. An imaginary wavenumber is from DFT's curvature along a direction that the optimiser's model gave, so its size is a lower limit. Atoms' moments are Hirshfeld's. Where a molecule has no bound empty level, its LUMO is a state of its box. A d band's centre is taken from 10 eV below the Fermi level to 5 eV above. The dipole is the whole cell's, and is positive where its positive end is on top.", "in_order": [{"state": "the surface before the step", "is": "a minimum", "energy_eV": 0.0, "lengths_Å": {"Mo65–Br66": 5.01, "Mo51–Br66": 2.71, "Mo55–Br66": 2.66, "Mo56–Br66": 2.69}, "bonded_neighbours_Å": {"Mo51": "10 Mo at 2.65 to 3.16, Br66 2.71", "Mo55": "10 Mo at 2.66 to 3.17, Br66 2.66", "Mo56": "10 Mo at 2.66 to 3.16, Br66 2.69", "Mo65": "Mo61 2.39, Mo50 2.39, Mo49 2.76, Mo62 2.79", "Br66": "Mo55 2.66, Mo56 2.69, Mo51 2.71"}, "bader_charges_e": {"Mo51": 0.09, "Mo55": 0.11, "Mo56": 0.08, "Mo65": -0.12, "Br66": -0.57}, "work_function_eV": 4.24, "d_band_centres_from_the_fermi_level_eV": {"Mo51": -0.4, "Mo55": -0.4, "Mo56": -0.41, "Mo65": -0.03}, "dipole_e_Å": 0.36}, {"state": "the path's start", "is": "a minimum", "energy_eV": 0.15, "lengths_Å": {"Mo65–Br66": 3.55, "Mo51–Br66": 2.73, "Mo55–Br66": 4.83, "Mo56–Br66": 5.2}, "other_bonds_since_the_reactants": "Mo62–Br66 and Mo63–Br66 formed"}, {"state": "the saddle", "is": "a saddle", "energy_eV": 0.48, "lengths_Å": {"Mo65–Br66": 2.8, "Mo51–Br66": 2.75, "Mo55–Br66": 4.39, "Mo56–Br66": 5.22}, "angles_deg": {"Mo51–Br66–Mo65": 104, "Mo55–Br66–Mo65": 88, "Mo56–Br66–Mo65": 119}, "imaginary_wavenumber_per_cm": 57, "bonded_neighbours_Å": {"Mo51": "10 Mo at 2.67 to 3.17, Br66 2.75", "Mo55": "10 Mo at 2.62 to 3.16", "Mo56": "10 Mo at 2.64 to 3.15", "Mo65": "Mo61 2.40, Mo50 2.46, Mo49 2.66, Mo62 2.89, Br66 2.80", "Br66": "Mo51 2.75, Mo62 2.75, Mo65 2.80, Mo50 3.09"}, "bader_charges_e": {"Mo51": 0.04, "Mo55": -0.06, "Mo56": -0.07, "Mo65": 0.04, "Br66": -0.58}, "work_function_eV": 4.27, "dipole_e_Å": 0.35, "other_bonds_since_the_reactants": "Mo50–Br66 and Mo62–Br66 formed"}, {"state": "the path's end", "is": "a minimum", "energy_eV": 0.44, "lengths_Å": {"Mo65–Br66": 2.73, "Mo51–Br66": 2.79, "Mo55–Br66": 4.19, "Mo56–Br66": 5.23}, "bonded_neighbours_Å": {"Mo51": "10 Mo at 2.66 to 3.16, Br66 2.79", "Mo55": "10 Mo at 2.61 to 3.15", "Mo56": "10 Mo at 2.65 to 3.15", "Mo65": "Mo61 2.40, Mo50 2.51, Mo49 2.53, Mo62 3.15, Br66 2.73", "Br66": "Mo65 2.73, Mo50 2.77, Mo51 2.79, Mo62 2.82"}, "bader_charges_e": {"Mo51": 0.03, "Mo55": -0.06, "Mo56": -0.07, "Mo65": 0.07, "Br66": -0.58}, "work_function_eV": 4.25, "dipole_e_Å": 0.36, "other_bonds_since_the_reactants": "Mo50–Br66 and Mo62–Br66 formed"}, {"state": "the surface after the step", "is": "a minimum", "bonded_neighbours_Å": {"Mo51": "10 Mo at 2.65 to 3.14", "Mo55": "10 Mo at 2.65 to 3.15", "Mo56": "10 Mo at 2.65 to 3.14"}, "bader_charges_e": {"Mo51": -0.07, "Mo55": -0.07, "Mo56": -0.07}, "work_function_eV": 4.74, "dipole_e_Å": 0.08}, {"state": "the leaving gas", "is": "a molecule of MoBr", "lengths_Å": {"Mo65–Br66": 2.43}, "bonded_neighbours_Å": {"Mo65": "Br66 2.43", "Br66": "Mo65 2.43"}, "bader_charges_e": {"Mo65": 0.56, "Br66": -0.56}, "moments_muB": {"molecule": 5.0, "Mo65": 4.88, "Br66": 0.12}, "homo_lumo_gap_eV": {"r²SCAN+rVV10": 1.91}}]}, "structures": {"about": "Positions in Å of the reacting groups and the atoms that hold them, with the vacuum along +z. The minima and saddles are r²SCAN+rVV10's. The slab is periodic in its plane, so two bonded atoms may be printed a cell apart.", "the path's start": "Mo49 3.63 5.12 12.69; Mo50 2.77 7.68 12.59; Mo51 1.83 10.26 12.64; Mo55 4.51 10.25 12.56; Mo56 3.62 12.84 12.59; Mo61 0.91 5.13 12.60; Mo62 0.04 7.67 12.74; Mo63 -0.98 10.32 12.63; Mo65 1.89 6.36 14.39; Br66 0.29 9.50 14.77", "the saddle": "Mo49 3.62 5.15 12.71; Mo50 2.78 7.71 12.61; Mo51 1.81 10.27 12.62; Mo55 4.54 10.26 12.56; Mo56 3.63 12.84 12.58; Mo61 0.88 5.09 12.59; Mo62 0.03 7.65 12.69; Mo63 -0.96 10.29 12.60; Mo65 1.90 6.28 14.40; Br66 1.08 8.91 14.90", "the path's end": "Mo49 3.65 5.15 12.68; Mo50 2.78 7.69 12.66; Mo51 1.79 10.28 12.62; Mo55 4.55 10.26 12.56; Mo56 3.62 12.84 12.59; Mo61 0.86 5.09 12.57; Mo62 0.00 7.68 12.67; Mo63 -0.95 10.29 12.59; Mo65 2.06 6.05 14.42; Br66 1.45 8.67 14.88"}, "notes_on_the_results": {"doubts": ["DFT also followed a path whose top lies 0.13 eV lower. It was passed over for a side reaction or for its product, so there may be an easier way."]}, "run_times": ["search for an adatom's site with the learned potential PET-MAD and D3(BJ), 2 runs (66 atoms): 380 to 441 s each on 16 vCPUs (AMD EPYC).", "r²SCAN+rVV10 relaxation, with the learned potential PET-MAD choosing the steps, 9 runs (64 to 66 atoms): 119 to 1,054 s each on 16 vCPUs (AMD EPYC, AMD EPYC 9755, Intel Xeon).", "r²SCAN+rVV10 single point, with a search for lower electronic states, 12 runs (64 to 66 atoms): 502 to 4,170 s each on 16 vCPUs (AMD EPYC, AMD EPYC 9755, Intel Xeon).", "r²SCAN+rVV10 relaxations of a molecule in the DFT code, from several shapes and spins (2 atoms): 422 s on 8 vCPUs (Intel Xeon).", "search for the step's paths with the learned potential PET-MAD and D3(BJ) (66 atoms): 1,053 s on 16 vCPUs (AMD EPYC).", "starts for a second search with the learned potential PET-MAD and D3(BJ) (66 atoms): 376 s on 8 vCPUs (AMD EPYC).", "searches for saddles and their ends with a learned potential, and not DFT, 6 runs (66 atoms): 2 to 29 s each on one shared H100.", "single points on a second search's paths with the learned potential PET-MAD and D3(BJ) (66 atoms): 36 s on 4 vCPUs (AMD EPYC).", "r²SCAN+rVV10 search for saddles and their ends in the DFT code, with the learned potential PET-MAD choosing the steps (66 atoms): 7,364 s on 16 vCPUs (Intel Xeon).", "r²SCAN+rVV10 relaxation of a molecule in the DFT code, with the learned potential PET-MAD choosing the steps, 2 runs (2 atoms): 53 to 100 s each on 8 vCPUs (AMD EPYC 9755, Intel Xeon).", "r²SCAN+rVV10 single point of a molecule in the DFT code, with a search for lower electronic states, 2 runs (2 atoms): 36 to 38 s each on 8 vCPUs (AMD EPYC 9755).", "rev-vdW-DF2 single point of a molecule in the DFT code, with a search for lower electronic states (2 atoms): 55 s on 8 vCPUs (Intel Xeon).", "RPBE single point of a molecule in the DFT code, with a search for lower electronic states (2 atoms): 38 s on 8 vCPUs (Intel Xeon).", "rev-vdW-DF2 single point, with a search for lower electronic states, 2 runs (66 atoms): 330 to 534 s each on 16 vCPUs (Intel Xeon, Intel Xeon 6975P-C).", "RPBE single point, with a search for lower electronic states, 2 runs (66 atoms): 364 to 529 s each on 16 vCPUs (AMD EPYC 9755, Intel Xeon).", "rev-vdW-DF2 single points on 3 structures in the DFT code, with a search for lower electronic states (66 atoms): 1,031 s on 16 vCPUs (AMD EPYC).", "RPBE single points on 3 structures in the DFT code, with a search for lower electronic states (66 atoms): 815 s on 16 vCPUs (AMD EPYC).", "r²SCAN+rVV10 force constants by finite differences in the DFT code, 4 runs (64 to 66 atoms): 1,038 to 2,608 s each on 16 vCPUs (AMD EPYC).", "r²SCAN+rVV10 force constants by finite differences in the DFT code (2 atoms): 188 s on 8 vCPUs (Intel Xeon).", "relaxations with a learned potential, and not DFT (66 atoms): 1 s on one shared H100.", "r²SCAN+rVV10 rough relaxation of a proposed saddle across its mode in the DFT code, with the learned potential PET-MAD choosing the steps, 4 runs (66 atoms): 141 to 184 s each on 16 vCPUs (AMD EPYC 9755, Intel Xeon 6975P-C).", "r²SCAN+rVV10 rough relaxation of a proposed minimum in the DFT code, with the learned potential PET-MAD choosing the steps, 2 runs (66 atoms): 164 to 202 s each on 16 vCPUs (AMD EPYC 9755)."]}